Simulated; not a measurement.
{"subject": "Diffusion of Sn along the Σ5 (001) twist boundary of Mo (bcc)", "series": ["Solutes and the host's own atoms diffusing along the Σ5 (001) twist boundary of Mo (bcc), in which the moving element changes", "Diffusion of Sn along grain boundaries of Mo (bcc), in which the boundary changes", "Diffusion of Sn along the Σ5 (001) twist boundary of metals, in which the host changes"], "method": "Plane-wave PAW r²SCAN, at a cutoff of 450 eV, with no spin–orbit coupling, zero-point energy, tunnelling or entropy. The periodic cell has 164 sites and one defect, 10.0 Å from its images. Its size is fixed, as are the atoms at its second boundary, 13.1 Å away. The perfect crystal's cell has 128 sites, and meshes that are about as dense. A learned potential proposed the defect's forms and the hops between them, some of several atoms at once, within about 4.5 Å of the boundary. An optimiser of ours then relaxed on r²SCAN's forces the forms that might be lowest, and the forms and saddles of the lowest routes, aiming at 0.03 eV/Å, on 4 k-points and with a Gaussian smearing of 0.25 eV. Those runs had no spin. It passed by those of the host's hops that the potential, corrected by the case's DFT results, put about 0.3 eV or more under their route's top. Hops in which atoms pass from site to site in a ring round the cell were left out. Each relaxed hop was traced from end to end, in steps that move no atom by more than about 1 Å, so a short one may have no points but its ends and its top. No frequencies were calculated. Each energy is a single point on 22 k-points, with a search for lower electronic states, extrapolated from a smearing of 0.15 eV. There the program solves a few k-points and interpolates to the rest, and the search's trials take a coarser mesh. The other methods are such single points on r²SCAN's deciding structures, on 22 k-points, scaled to their own volume of Mo: PBEsol (300 eV, lengths × 0.9932) and RPBE (300 eV, lengths × 1.008). Lengths, charges and moments are r²SCAN's. A route is a chain of hops that carries Sn on without end, at least partly along the named direction, and its migration barrier is its highest point over that defect's lowest form. A guest and its vacancy or extra atom travel together, within about half the cell's width, so routes on which they part are left out. Each activation energy counts from the lowest state in its own cell, so where the boundary binds the mover it can have a higher one than the crystal and still carry more. An activation energy adds the cost of forming that defect from the lowest state of Sn in the same cell, with the host's atoms taken from or given to the perfect crystal.", "known_errors": "In random cases without a gap, a second search, twice as hard and on another potential, changed the easiest direction's value by 0.03 eV on average (2% of the mean value), and by over 0.1 eV in 4 of 32, and the other direction's by 0.02 eV on average (1% of the mean value), and by over 0.1 eV in 3 of 32. In tests, mostly of metals' grain boundaries, a new search in a cell of about twice the area changed the easiest direction's value by 0.15 eV on average (8% of the mean value), and by over 0.1 eV in 7 of 12, and the other direction's by 0.13 eV on average (6% of the mean value), and by over 0.1 eV in 3 of 11. One ordered boundary or interface at 0 K isn't a real one, which is more disordered and has many routes.", "lab_check": "This sort missed its lab check, of activation energies in metals. Differences between guests in one metal were off by 0.41 eV, or 148% of their measured size. Differences between metals' self-diffusion were off by 0.50 eV, or 54% of their measured size. Most guests' measurements are of the triple product, which includes segregation, and were compared with the route's top over the guest in the perfect crystal. The median of three of our higher-energy boundaries stood for a polycrystal. Each was taken in its easiest direction, though a real polycrystal needs the harder ones too.", "clean_boundary": {"method": "r²SCAN", "crystal": "bcc", "sigma": 5, "disorientation_deg": 36.87, "energy_J_m2": 2.285, "excess_volume_A": 0.18, "work_of_separation_J_m2": 4.71, "roomiest_hole_radius_A": 2.09, "roomiest_hole_radius_in_the_bulk_A": 1.76, "repeat_in_coincidence_cells": 1, "found_by": "A search of 1,030 trials on interatomic potentials, ranked by the learned PET-MAD, varied the grains' slide, the boundary's number of atoms and its repeat, at the crystal's composition. r²SCAN relaxed the lowest candidates, and this is the lowest of those that ended soundly, or the simplest that ties with it. Another form lies within 3% of its energy."}, "in_the_perfect_crystal": [{"defect": "Sn on a site", "searched": {"PET-MAD": {"starts": 5, "forms": 1}, "r²SCAN": {"forms": 1}}, "forms": [{"form": "A", "Sn": {"neighbours_A": {"Mo": [2.8, 2.8, 2.8, 2.8, 2.8, 2.8, 2.8, 2.8, 3.14, 3.14, 3.14, 3.14, 3.14, 3.14]}, "next_atom_beyond_those_A": 4.47, "Voronoi_volume_A3": 16.5, "from_the_nearest_Mo_site_A": 0.0, "Bader_charge_e": -0.22}, "over_the_lowest_form_eV": {"r²SCAN": 0.0}}], "lowest_form_over_the_lowest_state_of_Sn_here_eV": {"r²SCAN": 0.0, "PBEsol": 0.0, "RPBE": 0.0}}, {"defect": "Sn in place of Mo, with one Mo vacancy", "searched": {"PET-MAD": {"starts": 25, "forms": 6, "paths": 15}, "r²SCAN": {"forms": 2, "paths": 2}}, "forms": [{"form": "A", "Sn": {"neighbours_A": {"Mo": [2.75, 2.75, 2.75, 2.87, 2.87, 2.87, 3.0, 3.0, 3.0, 3.01, 3.29, 3.29, 3.3]}, "next_atom_beyond_those_A": 4.22, "Voronoi_volume_A3": 18.6, "from_the_nearest_Mo_site_A": 0.28, "Bader_charge_e": -0.2}, "emptiest_Mo_site_before_it_was_emptied": {"neighbours_A": {"Mo": [2.73, 2.73, 2.73, 2.73, 2.73, 2.73, 2.73, 2.73, 3.15, 3.15, 3.15, 3.15, 3.15, 3.15]}, "next_atom_beyond_those_A": 4.46, "Voronoi_volume_A3": 15.6}, "nearest_atom_to_that_site_now_A": 2.45, "Sn_to_that_A": 2.45, "over_the_lowest_form_eV": {"r²SCAN": 0.0}}, {"form": "B", "Sn": {"neighbours_A": {"Mo": [2.8, 2.8, 2.8, 2.8, 2.8, 2.8, 2.81, 2.81, 3.12, 3.12, 3.12, 3.13, 3.15, 3.15]}, "next_atom_beyond_those_A": 4.45, "Voronoi_volume_A3": 16.5, "from_the_nearest_Mo_site_A": 0.02, "Bader_charge_e": -0.22}, "emptiest_Mo_site_before_it_was_emptied": {"neighbours_A": {"Mo": [2.73, 2.73, 2.73, 2.73, 2.73, 2.73, 2.73, 2.73, 3.15, 3.15, 3.15, 3.15, 3.15, 3.15]}, "next_atom_beyond_those_A": 4.46, "Voronoi_volume_A3": 15.6}, "nearest_atom_to_that_site_now_A": 2.68, "Sn_to_that_A": 4.43, "over_the_lowest_form_eV": {"r²SCAN": 0.63}}], "lowest_form_over_the_lowest_state_of_Sn_here_eV": {"r²SCAN": 2.4, "PBEsol": 2.34, "RPBE": 2.13}, "main_hops": [{"hop": 1, "between_forms": ["A", "A"], "atoms_that_move_A": [["Sn", 2.18]], "Sn_at_the_top": {"neighbours_A": {"Mo": [2.72, 2.72, 2.72, 2.72, 2.72, 2.72]}, "next_atom_beyond_those_A": 3.41, "Voronoi_volume_A3": 20.2, "Bader_charge_e": -0.08}, "top_over_its_two_ends_eV": {"r²SCAN": [0.61, 0.61]}, "top_over_the_lowest_form_eV": {"r²SCAN": 0.61}}, {"hop": 2, "between_forms": ["A", "B"], "atoms_that_move_A": [["Mo", 2.67]], "Mo_at_the_top": {"neighbours_A": {"Mo": [2.63, 2.67, 2.67, 2.7, 2.7, 2.78, 3.18, 3.18], "Sn": [3.08]}, "next_atom_beyond_those_A": 3.58, "Voronoi_volume_A3": 19.2, "Bader_charge_e": 0.11}, "top_over_its_two_ends_eV": {"r²SCAN": [1.75, 1.12]}, "top_over_the_lowest_form_eV": {"r²SCAN": 1.75}}], "lowest_route_in_any_direction": {"hops_in_a_repeat": 7, "repeat_A": 2.74, "highest_hop": 2, "migration_barrier_eV": {"r²SCAN": 1.75, "PBEsol": 1.65, "RPBE": 1.58}}}, {"defect": "Sn as an interstitial, or on a site beside an interstitial Mo atom", "not_calculated": "The learned potential put this defect's forms, and any routes that it found, over 1 eV above another's."}], "at_the_boundary": [{"defect": "Sn on a site", "searched": {"PET-OMAD": {"starts": 30, "forms": 14}, "r²SCAN": {"forms": 2}}, "forms": [{"form": "A", "Sn": {"height_A": 0.0, "neighbours_A": {"Mo": [2.75, 2.75, 2.89, 2.9, 2.92, 2.92, 2.95, 2.95, 3.04, 3.04, 3.26, 3.26]}, "next_atom_beyond_those_A": 3.46, "Voronoi_volume_A3": 18.3, "from_the_nearest_Mo_site_A": 0.08, "Bader_charge_e": -0.18}, "over_the_lowest_form_eV": {"r²SCAN": 0.0}}], "lowest_form_over_the_lowest_state_of_Sn_here_eV": {"r²SCAN": 0.0, "PBEsol": 0.0, "RPBE": 0.0}}, {"defect": "Sn in place of Mo, with one Mo vacancy", "searched": {"PET-OMAD": {"starts": 292, "forms": 285, "paths": 571}, "r²SCAN": {"forms": 23, "paths": 12, "further_tops_looked_at": 1}}, "forms": [{"form": "A", "Sn": {"height_A": 1.22, "neighbours_A": {"Mo": [2.83, 2.92, 2.98, 3.01, 3.05, 3.06, 3.1, 3.13, 3.15, 3.2, 3.35, 3.41]}, "next_atom_beyond_those_A": 3.67, "Voronoi_volume_A3": 21.4, "from_the_nearest_Mo_site_A": 0.76, "Bader_charge_e": -0.16}, "emptiest_Mo_site_before_it_was_emptied": {"height_A": 0.39, "neighbours_A": {"Mo": [2.51, 2.57, 2.65, 2.66, 2.74, 2.78, 2.9, 2.93, 3.02, 3.02, 3.22, 3.24]}, "next_atom_beyond_those_A": 4.04, "Voronoi_volume_A3": 15.8}, "nearest_atom_to_that_site_now_A": 1.78, "Sn_to_that_A": 1.78, "over_the_lowest_form_eV": {"r²SCAN": 0.0}}, {"form": "B", "Sn": {"height_A": 0.18, "neighbours_A": {"Mo": [2.69, 2.69, 2.78, 2.78, 2.83, 2.84, 3.13, 3.13, 3.2, 3.32, 3.33]}, "next_atom_beyond_those_A": 3.89, "Voronoi_volume_A3": 19.4, "from_the_nearest_Mo_site_A": 1.47, "Bader_charge_e": -0.23}, "emptiest_Mo_site_before_it_was_emptied": {"height_A": 0.39, "neighbours_A": {"Mo": [2.51, 2.57, 2.65, 2.66, 2.74, 2.78, 2.9, 2.93, 3.02, 3.02, 3.22, 3.24]}, "next_atom_beyond_those_A": 4.04, "Voronoi_volume_A3": 15.8}, "nearest_atom_to_that_site_now_A": 1.49, "Sn_to_that_A": 1.49, "over_the_lowest_form_eV": {"r²SCAN": 0.52}}, {"form": "C", "Sn": {"height_A": 0.27, "neighbours_A": {"Mo": [2.59, 2.72, 2.77, 2.83, 2.89, 2.89, 2.98, 3.09, 3.11, 3.11, 3.15, 3.22]}, "next_atom_beyond_those_A": 3.94, "Voronoi_volume_A3": 18.0, "from_the_nearest_Mo_site_A": 0.21, "Bader_charge_e": -0.3}, "emptiest_Mo_site_before_it_was_emptied": {"height_A": 0.39, "neighbours_A": {"Mo": [2.52, 2.56, 2.65, 2.67, 2.74, 2.78, 2.9, 2.93, 3.02, 3.02, 3.23, 3.24]}, "next_atom_beyond_those_A": 4.04, "Voronoi_volume_A3": 15.8}, "nearest_atom_to_that_site_now_A": 1.56, "Sn_to_that_A": 4.25, "host_atoms_well_off_their_sites": 1, "over_the_lowest_form_eV": {"r²SCAN": 0.63}}, {"form": "D", "Sn": {"height_A": 0.34, "neighbours_A": {"Mo": [2.62, 2.68, 2.76, 2.77, 2.82, 2.82, 2.97, 2.98, 3.04, 3.16, 3.19, 3.27]}, "next_atom_beyond_those_A": 3.94, "Voronoi_volume_A3": 17.3, "from_the_nearest_Mo_site_A": 0.1, "Bader_charge_e": -0.31}, "emptiest_Mo_site_before_it_was_emptied": {"height_A": 0.39, "neighbours_A": {"Mo": [2.52, 2.56, 2.65, 2.67, 2.74, 2.78, 2.9, 2.93, 3.02, 3.02, 3.23, 3.24]}, "next_atom_beyond_those_A": 4.04, "Voronoi_volume_A3": 15.8}, "nearest_atom_to_that_site_now_A": 2.19, "Sn_to_that_A": 4.62, "over_the_lowest_form_eV": {"r²SCAN": 1.0}}, {"form": "E", "Sn": {"height_A": 0.34, "neighbours_A": {"Mo": [2.6, 2.66, 2.71, 2.77, 2.84, 2.85, 2.9, 2.95, 2.97, 3.06, 3.14, 3.29]}, "next_atom_beyond_those_A": 4.02, "Voronoi_volume_A3": 16.7, "from_the_nearest_Mo_site_A": 0.07, "Bader_charge_e": -0.33}, "emptiest_Mo_site_before_it_was_emptied": {"height_A": 0.39, "neighbours_A": {"Mo": [2.51, 2.57, 2.65, 2.66, 2.74, 2.78, 2.9, 2.93, 3.02, 3.02, 3.22, 3.24]}, "next_atom_beyond_those_A": 4.04, "Voronoi_volume_A3": 15.8}, "nearest_atom_to_that_site_now_A": 2.17, "Sn_to_that_A": 4.39, "over_the_lowest_form_eV": {"r²SCAN": 1.06}}], "lowest_form_over_the_lowest_state_of_Sn_here_eV": {"r²SCAN": 0.74, "PBEsol": 0.84, "RPBE": 0.7}, "main_hops": [{"hop": 1, "between_forms": ["E", "B"], "atoms_that_move_A": [["Mo", 2.19], ["Sn", 1.46]], "Sn_at_the_top": {"height_A": 0.25, "neighbours_A": {"Mo": [2.62, 2.66, 2.69, 2.81, 2.95, 2.96, 3.04, 3.05, 3.12, 3.12, 3.14, 3.26]}, "next_atom_beyond_those_A": 3.86, "Voronoi_volume_A3": 17.9, "Bader_charge_e": -0.29}, "top_over_its_two_ends_eV": {"r²SCAN": [0.55, 1.09]}, "top_over_the_lowest_form_eV": {"r²SCAN": 1.61}}, {"hop": 2, "between_forms": ["one that isn't listed", "one that isn't listed"], "atoms_that_move_A": [["Mo", 2.12], ["Mo", 1.5]], "Mo_at_the_top": {"height_A": 0.03, "neighbours_A": {"Mo": [2.42, 2.45, 2.6, 2.64]}, "next_atom_beyond_those_A": 2.94, "Voronoi_volume_A3": 18.1, "Bader_charge_e": -0.05}, "top_over_the_lowest_form_eV": {"r²SCAN": 1.73}}, {"hop": 3, "between_forms": ["C", "D"], "atoms_that_move_A": [["Mo", 2.14], ["Mo", 1.51]], "Mo_at_the_top": {"height_A": 0.04, "neighbours_A": {"Mo": [2.42, 2.45, 2.6, 2.65]}, "next_atom_beyond_those_A": 2.94, "Voronoi_volume_A3": 18.1, "Bader_charge_e": -0.05}, "top_over_its_two_ends_eV": {"r²SCAN": [1.12, 0.76]}, "top_over_the_lowest_form_eV": {"r²SCAN": 1.76}}], "lowest_route_along_[310]": {"hops_in_a_repeat": 25, "repeat_A": {"[310]": 4.98, "[-130]": 4.98}, "highest_hop": 3, "migration_barrier_eV": {"r²SCAN": 1.76, "PBEsol": 1.81, "RPBE": 1.74}}, "lowest_route_along_[-130]": {"hops_in_a_repeat": 25, "repeat_A": {"[310]": 4.98, "[-130]": 4.98}, "highest_hop": 3, "migration_barrier_eV": {"r²SCAN": 1.76, "PBEsol": 1.81, "RPBE": 1.74}}}, {"defect": "Sn as an interstitial, or on a site beside an interstitial Mo atom", "searched": {"PET-OMAD": {"starts": 261, "forms": 112, "paths": 2171}, "r²SCAN": {"forms": 21, "paths": 17, "further_tops_looked_at": 24}}, "forms": [{"form": "A", "Sn": {"height_A": 1.47, "neighbours_A": {"Mo": [2.71, 2.8, 2.8, 2.82, 2.82, 2.83, 2.87, 2.93, 3.14, 3.24, 3.26, 3.27, 3.29]}, "next_atom_beyond_those_A": 3.64, "Voronoi_volume_A3": 17.9, "from_the_nearest_Mo_site_A": 0.41, "Bader_charge_e": -0.19}, "Mo_atom_farthest_off_a_site": {"height_A": 0.93, "neighbours_A": {"Mo": [2.39, 2.4, 2.49, 2.61, 2.7, 2.8, 2.8, 2.96, 2.97]}, "next_atom_beyond_those_A": 3.2, "Voronoi_volume_A3": 14.7, "from_the_nearest_Mo_site_A": 1.68}, "Sn_to_that_A": 4.72, "host_atoms_well_off_their_sites": 2, "over_the_lowest_form_eV": {"r²SCAN": 0.0}}, {"form": "B", "Sn": {"height_A": 0.08, "neighbours_A": {"Mo": [2.78, 2.83, 2.86, 2.88, 2.88, 2.97, 2.98, 2.99, 3.04, 3.04, 3.11, 3.11, 3.39, 3.48, 3.57, 3.65]}, "next_atom_beyond_those_A": 4.31, "Voronoi_volume_A3": 18.1, "from_the_nearest_Mo_site_A": 0.16, "Bader_charge_e": -0.12}, "Mo_atom_farthest_off_a_site": {"height_A": 0.64, "neighbours_A": {"Mo": [2.34, 2.41, 2.49, 2.53, 2.73, 2.74, 2.96, 2.97, 2.97, 3.04]}, "next_atom_beyond_those_A": 3.36, "Voronoi_volume_A3": 14.5, "from_the_nearest_Mo_site_A": 1.2}, "Sn_to_that_A": 4.81, "host_atoms_well_off_their_sites": 2, "over_the_lowest_form_eV": {"r²SCAN": 0.04}}, {"form": "C", "Sn": {"height_A": 0.03, "neighbours_A": {"Mo": [2.78, 2.84, 2.91, 2.91, 2.93, 2.98, 2.99, 3.04, 3.04, 3.13, 3.22, 3.3, 3.48, 3.51, 3.53, 3.55]}, "next_atom_beyond_those_A": 3.94, "Voronoi_volume_A3": 19.0, "from_the_nearest_Mo_site_A": 0.13, "Bader_charge_e": -0.1}, "Mo_atom_farthest_off_a_site": {"height_A": 0.68, "neighbours_A": {"Mo": [2.43, 2.44, 2.57, 2.61, 2.62, 2.62]}, "next_atom_beyond_those_A": 2.91, "Voronoi_volume_A3": 15.0, "from_the_nearest_Mo_site_A": 1.73}, "Sn_to_that_A": 3.51, "host_atoms_well_off_their_sites": 1, "over_the_lowest_form_eV": {"r²SCAN": 0.26}}, {"form": "D", "Sn": {"height_A": 0.74, "neighbours_A": {"Mo": [2.53, 2.55, 2.55, 2.67, 2.77, 2.79, 2.87, 2.89, 2.89, 3.09]}, "next_atom_beyond_those_A": 3.54, "Voronoi_volume_A3": 15.6, "from_the_nearest_Mo_site_A": 1.38, "Bader_charge_e": -0.35}, "host_atoms_well_off_their_sites": 1, "over_the_lowest_form_eV": {"r²SCAN": 0.85}}, {"form": "E", "Sn": {"height_A": 0.02, "neighbours_A": {"Mo": [2.75, 2.75, 2.9, 2.9, 2.91, 2.93, 2.95, 2.97, 2.98, 3.08, 3.31, 3.33]}, "next_atom_beyond_those_A": 3.49, "Voronoi_volume_A3": 18.3, "from_the_nearest_Mo_site_A": 0.09, "Bader_charge_e": -0.15}, "Mo_atom_farthest_off_a_site": {"height_A": 1.39, "neighbours_A": {"Mo": [2.38, 2.43, 2.51, 2.54, 2.64, 2.77]}, "next_atom_beyond_those_A": 3.02, "Voronoi_volume_A3": 15.7, "from_the_nearest_Mo_site_A": 1.66}, "Sn_to_that_A": 4.3, "host_atoms_well_off_their_sites": 3, "over_the_lowest_form_eV": {"r²SCAN": 0.86}}], "lowest_form_over_the_lowest_state_of_Sn_here_eV": {"r²SCAN": 2.01, "PBEsol": 1.96, "RPBE": 1.84}, "main_hops": [{"hop": 1, "between_forms": ["B", "D"], "atoms_that_move_A": [["Mo", 2.0], ["Sn", 1.23], ["Mo", 1.1]], "Sn_at_the_top": {"height_A": 0.61, "neighbours_A": {"Mo": [2.53, 2.59, 2.6, 2.68, 2.76, 2.83, 2.89, 2.92, 2.96, 3.01]}, "next_atom_beyond_those_A": 3.4, "Voronoi_volume_A3": 15.9, "Bader_charge_e": -0.31}, "top_over_its_two_ends_eV": {"r²SCAN": [0.88, 0.07]}, "top_over_the_lowest_form_eV": {"r²SCAN": 0.92}}, {"hop": 2, "between_forms": ["one that isn't listed", "one that isn't listed"], "atoms_that_move_A": [["Mo", 1.79], ["Mo", 1.73]], "Mo_at_the_top": {"height_A": 0.07, "neighbours_A": {"Mo": [2.38, 2.43, 2.48, 2.59, 2.61, 2.82]}, "next_atom_beyond_those_A": 3.03, "Voronoi_volume_A3": 15.5, "Bader_charge_e": -0.13}, "top_over_the_lowest_form_eV": {"r²SCAN": 1.08}}, {"hop": 3, "between_forms": ["one that isn't listed", "C"], "atoms_that_move_A": [["Mo", 2.41], ["Mo", 1.72], ["Mo", 1.47]], "Mo_at_the_top": {"height_A": 0.07, "neighbours_A": {"Mo": [2.38, 2.44, 2.49, 2.59, 2.61, 2.81]}, "next_atom_beyond_those_A": 3.03, "Voronoi_volume_A3": 15.5, "Bader_charge_e": -0.13}, "top_over_the_lowest_form_eV": {"r²SCAN": 1.08}}, {"hop": 4, "between_forms": ["C", "E"], "atoms_that_move_A": [["Mo", 1.43], ["Mo", 1.13], ["Mo", 1.05]], "Mo_at_the_top": {"height_A": 1.3, "neighbours_A": {"Mo": [2.58, 2.6, 2.6, 2.63, 2.74, 2.83, 3.03, 3.09, 3.1, 3.17, 3.31, 3.33, 3.36]}, "next_atom_beyond_those_A": 3.84, "Voronoi_volume_A3": 17.1, "Bader_charge_e": 0.09}, "top_over_its_two_ends_eV": {"r²SCAN": [0.84, 0.23]}, "top_over_the_lowest_form_eV": {"r²SCAN": 1.09}}, {"hop": 5, "between_forms": ["one that isn't listed", "one that isn't listed"], "atoms_that_move_A": [["Mo", 1.42], ["Mo", 1.03], ["Mo", 1.0]], "Mo_at_the_top": {"height_A": 1.32, "neighbours_A": {"Mo": [2.59, 2.6, 2.61, 2.62, 2.75, 2.83, 3.04, 3.08, 3.1, 3.2]}, "next_atom_beyond_those_A": 3.28, "Voronoi_volume_A3": 17.1, "Bader_charge_e": 0.1}, "top_over_the_lowest_form_eV": {"r²SCAN": 1.11}}], "lowest_route_along_[310]": {"hops_in_a_repeat": 26, "repeat_A": {"[310]": 4.98, "[-130]": 4.98}, "highest_hop": 5, "migration_barrier_eV": {"r²SCAN": 1.11, "PBEsol": 1.2, "RPBE": 1.08}}, "lowest_route_along_[-130]": {"hops_in_a_repeat": 26, "repeat_A": {"[310]": 4.98, "[-130]": 4.98}, "highest_hop": 5, "migration_barrier_eV": {"r²SCAN": 1.11, "PBEsol": 1.2, "RPBE": 1.08}}}], "result": {"in the perfect crystal": {"carried_in_r²SCAN_by": "Sn in place of Mo, with one Mo vacancy", "activation_energy_eV": {"r²SCAN": 4.16, "PBEsol": 3.99, "RPBE": 3.71}}, "along [310]": {"carried_in_r²SCAN_by": "Sn in place of Mo, with one Mo vacancy", "activation_energy_eV": {"r²SCAN": 2.5, "PBEsol": 2.65, "RPBE": 2.44}}, "along [-130]": {"carried_in_r²SCAN_by": "Sn in place of Mo, with one Mo vacancy", "activation_energy_eV": {"r²SCAN": 2.5, "PBEsol": 2.65, "RPBE": 2.44}}, "segregation_energy_eV_negative_if_bound": {"r²SCAN": -0.7, "PBEsol": -0.69, "RPBE": -0.71}, "easiest_top_over_the_lowest_state_in_the_perfect_crystal_eV": {"r²SCAN": 1.79, "PBEsol": 1.96, "RPBE": 1.73}, "easiest_direction_less_the_perfect_crystal_eV": {"r²SCAN": -1.66, "PBEsol": -1.34, "RPBE": -1.27}, "agreement": "The methods agree on the sign. In r²SCAN, PBEsol and RPBE the activation energy is lower along the boundary. They span 0.39 eV, or 23% of the largest.", "with_the_segregation_energy_counted": {"about": "That difference plus the segregation energy is the change in the activation energy of the flux of Sn, while it's dilute and in equilibrium with the perfect crystal. A strongly bound one soon fills its sites, and then gains less.", "easiest_direction_less_the_perfect_crystal_eV": {"r²SCAN": -2.37, "PBEsol": -2.03, "RPBE": -1.98}, "agreement": "The methods agree on the sign. In r²SCAN, PBEsol and RPBE that flux has a lower activation energy along the boundary. They span 0.39 eV, or 16% of the largest."}, "log10_rates": {"about": "The common logarithm of (kT/h) exp(−E/kT), per second, with that activation energy as E. The prefactor is assumed, and entropies and correlation are left out, so it may be off by a few powers of ten.", "at_100_C": {"easiest direction": {"r²SCAN": -20.9, "PBEsol": -22.9, "RPBE": -20.1, "spread": 2.8}, "perfect crystal": {"r²SCAN": -43.3, "PBEsol": -41.0, "RPBE": -37.2, "spread": 6.1}}, "at_400_C": {"easiest direction": {"r²SCAN": -5.6, "PBEsol": -6.7, "RPBE": -5.1, "spread": 1.6}, "perfect crystal": {"r²SCAN": -18.0, "PBEsol": -16.7, "RPBE": -14.6, "spread": 3.4}}}}, "structures": {"of": "Sn in place of Mo, with one Mo vacancy, at the boundary, relaxed in r²SCAN", "cell_A": [[9.9636, 0.0, 0.0], [0.0, 9.9636, 0.0], [-1.9842, 1.9842, 26.1971]], "boundary_at_z_A": 13.1, "symbols": "Mo Mo Mo Mo Mo Mo Mo Mo Mo Mo Mo Mo Mo Mo Mo Mo Mo Mo Mo Mo Mo Mo Mo Mo Mo Mo Mo Mo Mo Mo Mo Mo Mo Mo Mo Mo Mo Mo Mo Mo Mo Mo Mo Mo Mo Mo Mo Mo Mo Mo Mo Mo Mo Mo Mo Mo Mo Mo Mo Mo Mo Mo Mo Mo Mo Mo Mo Mo Mo Mo Mo Mo Mo Mo Mo Mo Mo Mo Mo Mo Mo Mo Mo Mo Mo Mo Mo Mo Mo Mo Mo Mo Mo Mo Mo Mo Mo Mo Mo Mo Mo Mo Mo Mo Mo Mo Mo Mo Mo Mo Mo Mo Mo Mo Mo Mo Mo Mo Mo Mo Mo Mo Mo Mo Mo Mo Mo Mo Mo Mo Mo Mo Mo Mo Mo Mo Mo Mo Mo Mo Mo Mo Mo Mo Mo Mo Mo Mo Mo Mo Mo Mo Mo Mo Mo Mo Mo Mo Mo Mo Mo Mo Sn", "lowest_form_A": [[8.54, 0.08, 0.0], [5.4, 1.92, 0.0], [1.43, -0.25, 0.39], [2.55, 2.24, 0.39], [3.64, 0.35, 1.73], [5.33, -3.34, 1.73], [6.58, -0.43, 1.92], [7.37, 2.43, 1.92], [4.48, 3.49, 1.95], [4.99, 2.98, 24.25], [3.92, 5.87, 24.27], [6.05, 0.1, 24.27], [3.14, -1.15, 24.47], [1.84, 2.14, 24.47], [3.74, 1.05, 25.81], [1.25, -0.07, 25.81], [13.52, 5.06, 0.0], [10.38, 6.9, 0.0], [6.41, 4.73, 0.39], [7.53, 7.23, 0.39], [8.62, 5.33, 1.73], [10.31, 1.65, 1.73], [11.56, 4.55, 1.92], [12.35, 7.41, 1.92], [9.46, 8.47, 1.95], [9.97, 7.96, 24.25], [8.91, 10.85, 24.27], [11.03, 5.08, 24.27], [8.13, 3.83, 24.47], [6.83, 7.12, 24.47], [8.72, 6.03, 25.81], [6.23, 4.91, 25.81], [1.5, -0.45, 3.4], [2.48, 2.46, 3.4], [4.48, -1.49, 3.41], [5.46, 1.51, 3.42], [8.49, 0.5, 3.42], [5.48, -3.46, 4.96], [3.49, 0.5, 4.95], [7.46, 2.51, 4.99], [6.48, -0.48, 5.0], [4.48, 3.5, 5.01], [1.49, -0.47, 6.55], [4.49, -1.47, 6.54], [2.49, 2.52, 6.55], [5.48, 1.52, 6.57], [8.47, 0.52, 6.56], [0.49, 1.53, 8.11], [3.48, 0.54, 8.12], [2.49, -2.46, 8.11], [6.48, -0.47, 8.16], [4.48, 3.52, 8.16], [1.48, -0.44, 9.69], [4.51, -1.47, 9.68], [5.47, 1.55, 9.73], [2.49, 2.58, 9.71], [8.47, 0.5, 9.7], [0.54, 1.56, 11.19], [2.57, -2.37, 11.16], [3.4, 0.54, 11.17], [4.56, 3.48, 11.42], [6.36, -0.34, 11.37], [2.47, 2.86, 12.78], [1.46, -0.02, 13.12], [4.42, -1.61, 12.84], [6.75, 1.97, 13.49], [4.25, 0.97, 13.5], [6.12, -0.21, 14.81], [4.91, 3.06, 14.9], [1.94, 1.83, 15.01], [-0.92, 1.05, 15.04], [2.98, -1.09, 15.03], [6.94, 1.94, 16.5], [4.03, 0.94, 16.49], [2.99, 3.93, 16.49], [4.97, -2.06, 16.47], [1.01, -0.06, 16.51], [4.98, 2.95, 18.06], [5.99, -0.05, 18.04], [-0.99, 0.96, 18.09], [2.0, 1.95, 18.08], [3.0, -1.04, 18.09], [6.98, 1.97, 19.64], [3.0, 3.95, 19.64], [3.99, 0.96, 19.64], [4.98, -2.02, 19.64], [1.0, -0.04, 19.65], [4.99, 2.96, 21.2], [5.98, -0.02, 21.19], [3.99, 5.95, 21.19], [1.99, 1.97, 21.24], [3.0, -1.02, 21.25], [6.98, 2.0, 22.78], [3.0, 3.95, 22.78], [0.0, 2.97, 22.79], [3.95, 0.98, 22.79], [1.04, -0.01, 22.8], [6.48, 4.53, 3.4], [7.46, 7.44, 3.41], [9.46, 3.5, 3.42], [10.44, 6.49, 3.42], [13.47, 5.48, 3.42], [10.46, 1.52, 4.95], [8.47, 5.49, 4.95], [12.45, 7.49, 4.99], [11.46, 4.5, 5.0], [9.46, 8.48, 5.01], [6.47, 4.51, 6.55], [9.46, 3.51, 6.56], [7.47, 7.5, 6.57], [10.45, 6.5, 6.55], [13.45, 5.5, 6.57], [5.47, 6.5, 8.14], [8.46, 5.51, 8.11], [7.46, 2.52, 8.12], [11.46, 4.53, 8.15], [9.47, 8.49, 8.16], [6.45, 4.52, 9.7], [9.5, 3.51, 9.7], [10.46, 6.5, 9.69], [7.46, 7.53, 9.72], [13.46, 5.49, 9.74], [5.43, 6.49, 11.28], [7.58, 2.56, 11.17], [8.39, 5.44, 11.16], [9.62, 8.33, 11.37], [11.39, 4.71, 11.4], [7.42, 7.71, 12.71], [8.58, 10.23, 12.7], [6.55, 4.7, 12.95], [9.49, 3.15, 13.07], [11.66, 7.04, 13.4], [9.19, 5.92, 13.49], [11.09, 4.84, 14.84], [9.82, 8.1, 14.79], [6.9, 6.84, 15.01], [8.0, 3.94, 15.07], [11.94, 6.9, 16.47], [9.0, 5.95, 16.48], [7.97, 8.91, 16.5], [9.97, 2.98, 16.51], [5.95, 4.93, 16.5], [9.97, 7.93, 18.02], [10.97, 4.94, 18.05], [3.98, 5.94, 18.03], [6.97, 6.93, 18.08], [7.97, 3.95, 18.1], [11.96, 6.94, 19.63], [7.97, 8.93, 19.64], [8.97, 5.95, 19.64], [9.98, 2.96, 19.65], [5.98, 4.95, 19.65], [9.97, 7.94, 21.18], [10.96, 4.96, 21.2], [8.97, 10.93, 21.21], [6.97, 6.95, 21.24], [7.98, 3.96, 21.24], [11.96, 6.98, 22.78], [7.98, 8.93, 22.78], [4.99, 7.95, 22.78], [8.93, 5.96, 22.79], [6.02, 4.97, 22.8], [4.06, 5.79, 14.32]], "top_of_the_easiest_route_A": [[8.54, 0.08, 0.0], [5.4, 1.92, 0.0], [1.43, -0.25, 0.39], [2.55, 2.24, 0.39], [3.64, 0.35, 1.73], [5.33, -3.34, 1.73], [6.58, -0.43, 1.92], [7.37, 2.43, 1.92], [4.48, 3.49, 1.95], [4.99, 2.98, 24.25], [3.92, 5.87, 24.27], [6.05, 0.1, 24.27], [3.14, -1.15, 24.47], [1.84, 2.14, 24.47], [3.74, 1.05, 25.81], [1.25, -0.07, 25.81], [13.52, 5.06, 0.0], [10.38, 6.9, 0.0], [6.41, 4.73, 0.39], [7.53, 7.23, 0.39], [8.62, 5.33, 1.73], [10.31, 1.65, 1.73], [11.56, 4.55, 1.92], [12.35, 7.41, 1.92], [9.46, 8.47, 1.95], [9.97, 7.96, 24.25], [8.91, 10.85, 24.27], [11.03, 5.08, 24.27], [8.13, 3.83, 24.47], [6.83, 7.12, 24.47], [8.72, 6.03, 25.81], [6.23, 4.91, 25.81], [1.52, -0.48, 3.4], [2.5, 2.43, 3.4], [4.5, -1.52, 3.42], [5.47, 1.48, 3.42], [8.5, 0.47, 3.42], [5.5, -3.52, 4.96], [3.52, 0.45, 4.95], [7.49, 2.45, 4.99], [6.51, -0.54, 5.0], [4.51, 3.45, 5.0], [1.53, -0.55, 6.55], [4.53, -1.56, 6.56], [2.53, 2.43, 6.54], [5.52, 1.44, 6.57], [8.5, 0.43, 6.56], [0.54, 1.42, 8.1], [3.54, 0.42, 8.11], [2.56, -2.56, 8.11], [6.54, -0.59, 8.17], [4.53, 3.41, 8.15], [1.54, -0.57, 9.68], [4.59, -1.59, 9.72], [5.55, 1.37, 9.71], [2.54, 2.43, 9.67], [8.51, 0.34, 9.71], [0.5, 1.4, 11.18], [2.64, -2.52, 11.16], [3.45, 0.38, 11.18], [4.69, 3.2, 11.31], [6.48, -0.6, 11.48], [2.34, 2.64, 12.67], [1.5, -0.16, 13.06], [4.38, -1.77, 13.0], [6.7, 1.99, 13.48], [4.22, 0.98, 13.51], [6.02, -0.08, 14.93], [4.82, 3.2, 14.84], [1.88, 1.98, 15.02], [-0.98, 1.18, 15.03], [2.9, -0.96, 15.05], [6.89, 2.09, 16.47], [3.97, 1.08, 16.51], [2.91, 4.07, 16.47], [4.91, -1.9, 16.54], [0.95, 0.06, 16.53], [4.93, 3.06, 18.04], [5.94, 0.07, 18.07], [-1.04, 1.08, 18.08], [1.94, 2.06, 18.08], [2.94, -0.93, 18.11], [6.93, 2.05, 19.62], [2.95, 4.03, 19.62], [3.95, 1.05, 19.65], [4.94, -1.94, 19.65], [0.96, 0.05, 19.65], [4.96, 3.03, 21.19], [5.95, 0.04, 21.21], [3.96, 6.0, 21.21], [1.96, 2.03, 21.24], [2.97, -0.97, 21.26], [6.96, 2.03, 22.77], [2.98, 3.98, 22.78], [-0.01, 3.0, 22.78], [3.94, 1.01, 22.8], [1.02, 0.02, 22.8], [6.49, 4.5, 3.4], [7.48, 7.41, 3.41], [9.48, 3.47, 3.41], [10.45, 6.46, 3.41], [13.48, 5.46, 3.42], [10.48, 1.46, 4.94], [8.5, 5.43, 4.96], [12.48, 7.43, 4.99], [11.49, 4.44, 4.99], [9.49, 8.42, 5.0], [6.51, 4.43, 6.56], [9.5, 3.43, 6.55], [7.51, 7.41, 6.59], [10.5, 6.42, 6.55], [13.5, 5.42, 6.58], [5.54, 6.4, 8.15], [8.52, 5.4, 8.14], [7.51, 2.41, 8.12], [11.51, 4.42, 8.12], [9.52, 8.38, 8.15], [6.54, 4.4, 9.72], [9.53, 3.38, 9.67], [10.54, 6.4, 9.66], [7.57, 7.38, 9.8], [13.54, 5.36, 9.72], [5.64, 6.45, 11.29], [7.6, 2.37, 11.18], [8.61, 5.24, 11.29], [9.65, 8.28, 11.34], [11.38, 4.52, 11.22], [8.29, 6.9, 13.06], [8.54, 10.07, 12.8], [6.5, 4.57, 12.9], [9.47, 3.06, 13.13], [11.49, 7.03, 13.38], [10.84, 5.01, 14.78], [9.78, 8.19, 14.83], [6.73, 7.14, 14.89], [3.92, 6.19, 15.13], [7.95, 4.12, 14.96], [11.84, 7.03, 16.48], [8.91, 6.09, 16.41], [7.91, 9.07, 16.52], [9.9, 3.11, 16.48], [5.92, 5.06, 16.46], [9.9, 8.04, 18.04], [10.9, 5.05, 18.03], [3.93, 6.04, 18.1], [6.92, 7.04, 18.06], [7.92, 4.06, 18.06], [11.91, 7.02, 19.64], [7.94, 9.02, 19.65], [8.92, 6.03, 19.62], [9.92, 3.05, 19.63], [5.95, 5.03, 19.63], [9.94, 8.0, 21.19], [10.93, 5.02, 21.2], [8.94, 10.99, 21.2], [6.94, 7.01, 21.24], [7.96, 4.02, 21.24], [11.94, 7.01, 22.78], [7.97, 8.96, 22.78], [4.97, 7.98, 22.79], [8.92, 5.99, 22.79], [6.0, 5.0, 22.79], [3.58, 5.18, 12.76]]}, "run_times": ["search for forms and paths on the learned potential PET-OMAD, 21 runs (163 to 165 atoms): 1 to 1,434 s each on 8 vCPUs (AMD EPYC 9755).", "search for forms and paths on the learned potential PET-OMAD, 3 runs (163 to 165 atoms): 50 to 4,497 s each on 16 vCPUs (AMD EPYC 9755).", "force constants on the learned potential PET-OMAD, from which DFT's optimiser starts, 20 runs (163 to 165 atoms): 39 to 209 s each on 8 vCPUs (AMD EPYC 9755).", "r²SCAN relaxations of forms, paths and saddles in the DFT code, 28 runs (163 to 165 atoms): 11 to 188 s each on one H100.", "r²SCAN single point, with a search for lower electronic states, in the DFT code, 24 runs (127 to 165 atoms): 33 to 54 s each on one H100.", "PBEsol stresses of the perfect crystal, for its lattice, in the DFT code (1 atoms): 5 s on 16 vCPUs (AMD EPYC).", "PBEsol single point, with a search for lower electronic states, in the DFT code, 12 runs (127 to 165 atoms): 22 to 35 s each on one H100.", "RPBE stresses of the perfect crystal, for its lattice, in the DFT code (1 atoms): 4 s on 16 vCPUs (AMD EPYC).", "RPBE single point, with a search for lower electronic states, in the DFT code, 11 runs (127 to 165 atoms): 15 to 34 s each on one H100.", "r²SCAN single point, with a search for lower electronic states, in the DFT code (164 atoms): 46 s on one H200.", "RPBE single point, with a search for lower electronic states, in the DFT code (164 atoms): 23 s on one H200.", "search for forms and paths on the learned potential PET-MAD, 7 runs (127 to 129 atoms): 3 to 3,852 s each on 8 vCPUs (AMD EPYC).", "r²SCAN relaxations of forms, paths and saddles in the DFT code, 5 runs (127 to 128 atoms): 363 to 1,243 s each on 8 vCPUs (AMD EPYC 9755).", "r²SCAN single point, with a search for lower electronic states, in the DFT code (128 atoms): 265 s on 16 vCPUs (AMD EPYC).", "PBEsol single point, with a search for lower electronic states, in the DFT code (128 atoms): 143 s on 16 vCPUs (AMD EPYC).", "RPBE single point, with a search for lower electronic states, in the DFT code (128 atoms): 108 s on 16 vCPUs (AMD EPYC)."]}